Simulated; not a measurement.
{"formula": "Rb6PbBr8", "space_group": "R-3", "property": "electric field gradients and quadrupole couplings", "method": {"name": "r²SCAN+rVV10", "program": "dft", "known_error": "In our tests on 74 crystals, 83 quadrupole couplings of various elements lay typically 10% from the measured ones, and within 25% four times in five, though small ones can be far off."}, "notes": ["The gradients are for atoms at rest. Vzz is the tensor's principal value of largest size. A coupling is the size of eQVzz/h, for the isotope's tabulated quadrupole moment Q (Stone, IAEA, INDC(NDS)-0833, 2021). A site's number counts its element's sites in the structure's order.", "Spin–orbit coupling is left out, which can move the gradients at and beside Pb. In our tests it moved some heavy elements' by next to nothing, and Bi's in Bi₂Se₃ by over half.", "We haven't compared a gradient at Pb with measurement, so the known error doesn't cover it.", "The remaining notes are on the crystal's structure and ground state.", "Without spin–orbit coupling, the gap in r²SCAN+rVV10 of a halide of Tl or Pb is typically about 10% too narrow.", "With spin–orbit coupling a gap in r²SCAN+rVV10 is usually too narrow, so it needn't be nearer the real one than the gap without."], "caution": "Some of these results are doubtful; see the notes after them.", "structure": {"cell": {"a": 9.961, "c": 20.009}, "sites": [["Rb", "18f", 0.0154, 0.403, 0.9208], ["Pb", "3a", 0, 0, 0], ["Br", "6c", 0, 0, 0.3415], ["Br", "18f", 0.0084, 0.2547, 0.086]], "relaxed_in": "r²SCAN+rVV10", "starting_structure": "a calculated one from the Alexandria database"}, "values": {"sites": {"Rb": {"Vzz_1e21_V_per_m2": -1.52, "asymmetry": 0.95, "isotope": "87Rb", "quadrupole_coupling_size_MHz": 4.9, "highest_NQR_line_MHz": 2.8}, "Pb": {"Vzz_1e21_V_per_m2": 1.65, "asymmetry": 0.0}, "Br1": {"Vzz_1e21_V_per_m2": 1.33, "asymmetry": 0.0, "Vzz_axis": "along c", "isotope": "79Br", "quadrupole_coupling_size_MHz": 9.89, "highest_NQR_line_MHz": 4.95}, "Br2": {"Vzz_1e21_V_per_m2": 11.7, "asymmetry": 0.21, "Vzz_axis": "towards a neighbouring Pb", "isotope": "79Br", "quadrupole_coupling_size_MHz": 87.2, "highest_NQR_line_MHz": 43.9}}}, "ground_state": {"method": "r²SCAN+rVV10", "program": "dft", "energy_above_hull_meV_per_atom": 22, "magnetic_order": "none"}, "notes_on_the_results": {"notes": ["By Löwdin's projections, Br1's p orbital along the axis of Vzz holds 1.94 electrons, and the two across it 1.93 each on average; Br2's p orbital along the axis of Vzz holds 1.79 electrons, and the two across it 1.93 each on average. These counts move charge from anions to cations, so they compare only between sites with like neighbours, and to about 0.03 electron. In our tests an imbalance of under 0.2 electron followed the gradient poorly.", "Where the asymmetry is near 1, Vzz's sign and axis say little."]}, "run_times": {"this_property": ["r²SCAN+rVV10 single point with electric field gradients (15 atoms, 80 k-points): 9 s on 16 vCPUs (Intel Xeon).", "r²SCAN+rVV10 single point (15 atoms, 80 k-points): 14 s on 16 vCPUs (Intel Xeon).", "Together these used 6.1 vCPU-minutes."]}}